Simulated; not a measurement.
{"series": "The residual resistivity of Ta (bcc) with Ag on sites of Ta", "what_changes": "their number", "about": "These values are gathered from the members' own records, and the series may have further members that aren't given here. A pair of members is compared in the methods that have both. The methods disagree on it if two put it in opposite orders, each by more than any stated margin, and it's otherwise too close to tell if one is within that margin. Signs are counted likewise. A percentage is null where the mean size is within the margin. Agreement between methods doesn't show that they're right.", "quantities": [{"quantity": "the residual resistivity, in µΩ·cm", "methods_and_checks": ["The Kubo–Greenwood formula on plane-wave DFT in VASP, with our own extrapolation from an added scattering rate η to none, in three random supercells of about 200 sites, with their atoms at rest after relaxations by a learned potential and then PBEsol. The cells' scatter leaves a value unsure by several per cent or more, in all the methods alike, so close members' order is unsure. We didn't calculate whether a crystal would hold so much disorder. We compared about 680 of our results with about 3 defects for each 100 sites, in PBEsol, with the dilute limit by another method and program, which they needn't match exactly. In hosts with ample carriers, about 530 defects with no spin gave a median of 0.99 times that limit, with four fifths between 0.78 and 1.22 times, and all between 0.3 and 2.5. Another 70 weak scatterers, whose limit is under 5 µΩ·cm, gave 0.8 to 2.3 times, and 34 that were run with spin 0.2 to 1.9. In semimetals and other hosts with few carriers, 46 gave 0.1 to 3.3 times. That leaves out the cases that we call unresolved and ten whose guests lay in another place, and no larger amount was compared. The functionals share these errors, so their spread is no bound on them. This method narrowly passed its lab check on crystals. r²SCAN (or PBEsol, for three with moments) was off by a factor of 1.32 on average, where our limit for passing is 1.35, against the measured residual resistivities of 21 crystals with 2 to 26% of vacancies or solutes. It gave 0.6 to 1.3 times the measured value, but 3.5 times for one nitride whose perfect crystal is unstable. It put in the right order all ten pairs that differ only in amount, and whose measured values differ by over 20%. None had interstitials or exchanged atoms, and none was of NiAl, TiN, Ru, Mo, Rh or Ir."], "members": [{"member": "3.0 for each 100 of all its sites", "r²SCAN": 13.1, "PBEsol": 13.3, "LDA": 13.6}, {"member": "6.0 for each 100 of all its sites", "r²SCAN": 29.4, "PBEsol": 28.0, "LDA": 27.4}, {"member": "12.0 for each 100 of all its sites", "r²SCAN": 60.4, "PBEsol": 57.9, "LDA": 56.1}], "agreement": {"margin": 2.0, "all methods": {"on_each_member's_sign": {"agree": 3, "disagree": 0}, "on_each_pair's_order": {"agree": 3, "disagree": 0}}, "PBEsol against r²SCAN": {"on_each_member's_sign": {"agree": 3, "disagree": 0}, "on_each_pair's_order": {"agree": 3, "disagree": 0}, "mean_difference": -1.23, "mean_absolute_difference_as_percent_of_the_mean_size": 4.0, "mean_absolute_difference_in_changes_between_members_as_percent_of_their_mean_size": 5.7}, "LDA against r²SCAN": {"on_each_member's_sign": {"agree": 3, "disagree": 0}, "on_each_pair's_order": {"agree": 3, "disagree": 0}, "mean_difference": -1.93, "mean_absolute_difference_as_percent_of_the_mean_size": 6.6, "mean_absolute_difference_in_changes_between_members_as_percent_of_their_mean_size": 10.1}}}]}